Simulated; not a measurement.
{"title": "Dissociative adsorption, on bare TiN(100): ZrCp(NMe₂)₃ dissociates at its bond to NMe₂", "sort": "dissociative adsorption", "process": "Steps of this sort occur in chemical vapour and atomic layer deposition. These molecules and this surface are one of many combinations that were calculated for comparison, and need not be a working process.", "equation": "ZrCp(NMe₂)₃ → Zr(C₅H₅)(NMe₂)₂* + NMe₂*", "notation": "A star marks what is bound to the surface. Cp is cyclopentadienyl and NMe₂ is dimethylamido.", "surface": "bare TiN(100)", "molecules": ["ZrCp(NMe₂)₃, (cyclopentadienyl)tris(dimethylamido)zirconium"], "series": [{"series": "on several surfaces: ZrCp(NMe₂)₃ dissociates at its bond to NMe₂", "what_changes": "the surface", "here": "bare TiN(100)"}, {"series": "on bare TiN(100): M(C₅H₅)(NMe₂)₃ dissociates at its bond to NMe₂", "what_changes": "the central atom M", "here": "Zr"}, {"series": "on bare TiN(100): a precursor of Zr dissociates at its bond to NMe₂", "what_changes": "the rest of the precursor", "here": "ZrCp(NMe₂)₃"}], "method": {"slab": "The slab was cut from the bulk crystal, with 4 atomic layers. The lowest 2 are held at the bulk's places. The cell has r²SCAN+rVV10's own lattice constants. For this record DFT relaxed all but the 52 held atoms of the slab's 104 (Ti₅₂N₅₂), in a periodic cell of 10.77 by 10.77 Å at 90° (1.16 nm²) that is 25 Å high.", "dft": "Plane-wave PAW DFT in our DFT code, with a cutoff of 510 eV (around which the plane waves fade out), a 3×3 mesh of k-points centred on Γ, Gaussian smearing of 0.2 eV and a dipole correction. Each gas is one molecule in a box, at the same cutoff. Structures were converged on r²SCAN+rVV10's own forces, to 0.03 eV/Å unless a doubt says otherwise, by our optimiser, in which a learned potential only chooses the next point. Each energy is then a single point with a search for lower electronic states, magnetic ones included. The values in rev-vdW-DF2 and RPBE are such single points on r²SCAN+rVV10's structures, and not those methods' own minima or saddles. RPBE has no dispersion term, so can put a state that dispersion binds, as it does a large adsorbed molecule, far too high.", "search": "Paths were searched with the potential PET-MAD (PET-MAD-S 1.6, learned from r²SCAN without spin), with D3(BJ) added. From 8 choices of reacting atoms it relaxed 224 poses with the bonds half made, tried to climb from 37 of them to saddles, and drove the bonds from 20 other starts, and found 18 paths, repeats included. The choices were of these sorts: with the molecule's Zr brought to an N atom bonded to five Ti, and its N to a Ti atom bonded to five N; over one Ti atom; with the molecule's Zr brought to a Ti atom bonded to five N, and its N to a Ti atom bonded to five N; with only the ligand brought to a Ti atom bonded to five N. A second learned potential made 191 further searches for saddles and relaxed 200 poses of the adsorbed gas. 5 of the lowest paths were then tried in DFT. The record gives one that runs downhill from the gas if there is one, and otherwise the lowest, preferring those without side reactions. Each saddle has a negative curvature in DFT, and was followed down on both sides. A lower path, or another reaction altogether, may exist. Any barrier between the gas and the path's start wasn't searched for in DFT.", "zero_point_terms": "They are harmonic, from the vibrations of 16 atoms at and around the reacting bonds, with all the others held. Each is for r²SCAN+rVV10's own states, and needn't suit a method whose value is between others. None is given for a value whose free molecule isn't wholly among those atoms.", "warnings": "The optimiser's points go through the program's interface for dynamics, which can warn of a trajectory's energy whenever the search jumps to an unrelated structure. A real change of electronic state at a given structure shows against its single point, and is then listed as a doubt."}, "known_errors": ["This sort of step missed our check against measurements. Against 10 barriers from the gas to the dissociation of H₂, CH₄ and NH₃ on elemental metals, derived from experiments, r²SCAN+rVV10 was off by 0.34 eV on average (55% of their mean size), and too low in 9. Of 24 differences over 0.3 eV between those cases, r²SCAN+rVV10 had the right sign in 24, and was off by 0.26 eV (35%) on average. Most of the references are for a rigid face, where ours relaxes. That of H₂ on Ru is on the way in from the gas, where ours is a later saddle. No precursor was checked.", "In 97 random steps of this kind, searched with one potential, a second search with twice the tries found a path more than 0.1 eV lower, or one with no barrier, in 16, where barriers averaged 0.9 eV. Three slower ones hadn't ended, and neither search can find a mechanism that wasn't among its routes.", "On our structures, mostly of non-metals, VASP's single points repeated 133 of r²SCAN+rVV10's barriers to 0.008 eV on average (1% of their mean size), and 159 reaction energies to 0.012 eV (1%). A finer k-mesh moved such values by under 0.01 eV on average (under 1%), and by 0.17 eV at most.", "Reactions weren't tested so.", "Energies are electronic ones, extrapolated to no smearing, with no zero-point, thermal or entropy terms and no spin–orbit coupling. They hold for this slab and coverage, and the slab's size wasn't varied for this case."], "doubts": ["Some of these results are doubtful; see the notes after them."], "reacting_bonds": {"site_and_mechanism": "over one Ti atom", "bonds_to_break": ["Zr105–N126"], "pairs_that_the_search_drew_together": ["Zr105–Ti82", "N126–Ti82"]}, "outcome": "One saddle was found on the path.", "values": [{"quantity": "barrier", "definition": "The energy of the saddle less that of the adsorbed complex. The path itself starts 0.12 eV above the latter, and no barrier between those two was calculated.", "eV": {"r²SCAN+rVV10": 0.81, "rev-vdW-DF2": 0.81, "RPBE": 0.85}, "agreement": "The slab's 2 methods with dispersion span 0.00 eV, or 0% of r²SCAN+rVV10's value.", "zero_point_term_to_add_eV": {"r²SCAN+rVV10": -0.03}}, {"quantity": "saddle's energy from the gas", "definition": "The energy of the saddle less that of the reactants apart. It's negative where the saddle lies below the gas's level.", "eV": {"r²SCAN+rVV10": -1.64, "rev-vdW-DF2": -1.13, "RPBE": 2.29}, "agreement": "The slab's 2 methods with dispersion agree on the sign, and span 0.51 eV, or 31% of r²SCAN+rVV10's value. RPBE, without dispersion, has the opposite sign to r²SCAN+rVV10."}, {"quantity": "reverse barrier", "definition": "The energy of the saddle less that of the path's end.", "eV": {"r²SCAN+rVV10": 1.22, "rev-vdW-DF2": 1.25, "RPBE": 1.45}, "agreement": "The slab's 2 methods with dispersion span 0.03 eV, or 2% of r²SCAN+rVV10's value.", "zero_point_term_to_add_eV": {"r²SCAN+rVV10": 0.0}}, {"quantity": "largest rise", "definition": "Each method's own largest rise from one state to a later one, between the reactants and the products, among the states that it calculated. In r²SCAN+rVV10 it's from the adsorbed complex to the saddle.", "eV": {"r²SCAN+rVV10": 0.81, "rev-vdW-DF2": 0.81, "RPBE": 2.29}, "agreement": "The slab's 2 methods with dispersion span 0.00 eV, or 0% of r²SCAN+rVV10's value.", "zero_point_term_to_add_eV": {"r²SCAN+rVV10": -0.03}}, {"quantity": "adsorption energy", "definition": "The energy of the adsorbed complex less that of the reactants apart. It's negative where the gas binds, before it reacts. Only places near the reacting sites were searched.", "eV": {"r²SCAN+rVV10": -2.45, "rev-vdW-DF2": -1.95, "RPBE": 1.44}, "agreement": "The slab's 2 methods with dispersion agree on the sign, and span 0.50 eV, or 20% of r²SCAN+rVV10's value. RPBE, without dispersion, has the opposite sign to r²SCAN+rVV10."}, {"quantity": "reaction energy", "definition": "The energy of the path's end less that of the reactants apart. It's negative where the step releases energy. The product is the minimum in which this path ends, and may not be the lowest.", "eV": {"r²SCAN+rVV10": -2.86, "rev-vdW-DF2": -2.38, "RPBE": 0.84}, "agreement": "The slab's 2 methods with dispersion agree on the sign, and span 0.48 eV, or 17% of r²SCAN+rVV10's value. RPBE, without dispersion, has the opposite sign to r²SCAN+rVV10."}, {"quantity": "reaction energy to the lowest product found", "definition": "The same equation's energy, to the lowest product of a separate search over sites and conformers, which a learned potential proposed and DFT relaxed. No path to that product was calculated. This case's series take this value. Its route or site, before it relaxed: with the molecule's Zr brought to a Ti atom bonded to five N, and its N to a Ti atom bonded to five N. In it Ti82 is bonded to N69, N94, N95, N103 and N104; Ti86 is bonded to N117, N99, N93, N95, N94 and N73; Zr105 is bonded to N104, N126, N135, C108, C107, C109, C106 and C110; N117 is bonded to C116, C118 and Ti86.", "eV": {"r²SCAN+rVV10": -2.97, "rev-vdW-DF2": -2.47, "RPBE": 0.85}, "agreement": "The slab's 2 methods with dispersion agree on the sign, and span 0.50 eV, or 17% of r²SCAN+rVV10's value. RPBE, without dispersion, has the opposite sign to r²SCAN+rVV10."}], "rate_constants": {"about": "log₁₀ of rates in s⁻¹ over one saddle at one site, by harmonic transition-state theory. Each takes its method's energies, and r²SCAN+rVV10's quantum vibrations of the atoms that the zero-point terms cover, with those under 50 cm⁻¹ raised to that. The spread is that of the methods with dispersion. It isn't the whole error, since tunnelling, other paths, anharmonic motion and the other atoms' entropy are left out. None is given where a barrier is too low for the theory, or from a molecule that the method binds by under 3kT. They haven't been checked against measurements, and aren't rates of growth or etching.", "tables": [{"of": "From the adsorbed complex over the saddle. The molecule can desorb instead, so this doesn't rank gases by how readily they react.", "rates": [{"celsius": 100, "log10_per_second": {"r²SCAN+rVV10": 2.2, "rev-vdW-DF2": 2.1, "RPBE": null}, "spread_in_decades": 0.1}, {"celsius": 200, "log10_per_second": {"r²SCAN+rVV10": 4.5, "rev-vdW-DF2": 4.4, "RPBE": null}, "spread_in_decades": 0.1}, {"celsius": 300, "log10_per_second": {"r²SCAN+rVV10": 5.9, "rev-vdW-DF2": 5.9, "RPBE": null}, "spread_in_decades": 0.0}, {"celsius": 400, "log10_per_second": {"r²SCAN+rVV10": 7.0, "rev-vdW-DF2": 6.9, "RPBE": null}, "spread_in_decades": 0.1}]}, {"of": "Backwards from the path's end over the saddle.", "rates": [{"celsius": 100, "log10_per_second": {"r²SCAN+rVV10": -4.3, "rev-vdW-DF2": -4.6, "RPBE": -7.4}, "spread_in_decades": 0.3}, {"celsius": 200, "log10_per_second": {"r²SCAN+rVV10": -0.8, "rev-vdW-DF2": -1.1, "RPBE": -3.2}, "spread_in_decades": 0.3}, {"celsius": 300, "log10_per_second": {"r²SCAN+rVV10": 1.5, "rev-vdW-DF2": 1.2, "RPBE": -0.5}, "spread_in_decades": 0.3}, {"celsius": 400, "log10_per_second": {"r²SCAN+rVV10": 3.1, "rev-vdW-DF2": 2.9, "RPBE": 1.3}, "spread_in_decades": 0.2}]}]}, "notes": ["rev-vdW-DF2's values are less sure, since the program warned of the saddle, the path's end and the adsorbed complex (density in vacuum).", "RPBE's values are less sure, since the program warned of the saddle, the path's end and the adsorbed complex (density in vacuum)."], "states": {"about": "All of these are r²SCAN+rVV10's, unless a key names another method. An atom's number is its place in the cell, and a bonded neighbour is any atom within about 1.3 times the sum of the covalent radii, which at a saddle can be a mere contact. Energies count from the surface before the step, with any arriving gas far away. An imaginary wavenumber is from DFT's curvature along a direction that the optimiser's model gave, so its size is a lower limit. Atoms' moments are Hirshfeld's. Where a molecule has no bound empty level, its LUMO is a state of its box. A d band's centre is taken from 10 eV below the Fermi level to 5 eV above. The dipole is the whole cell's, and is positive where its positive end is on top.", "in_order": [{"state": "the surface before the step", "is": "a minimum", "bonded_neighbours_Å": {"Ti82": "N69 2.00, N104 2.12, N95 2.12, N103 2.12, N94 2.12"}, "bader_charges_e": {"Ti82": 1.84}, "work_function_eV": 2.79, "d_band_centres_from_the_fermi_level_eV": {"Ti82": 0.6}, "dipole_e_Å": -0.14}, {"state": "the arriving gas", "is": "a molecule of ZrC₁₁H₂₃N₃", "lengths_Å": {"Zr105–N126": 2.07}, "bonded_neighbours_Å": {"Zr105": "N135 2.06, N117 2.06, N126 2.07, C109 2.54, C110 2.56, C108 2.57, C107 2.59, C106 2.59", "N126": "C125 1.44, C127 1.45, Zr105 2.07"}, "bader_charges_e": {"Zr105": 2.31, "N126": -1.25}, "homo_lumo_gap_eV": {"r²SCAN+rVV10": 3.54}}, {"state": "the adsorbed complex", "is": "a minimum off the path, the lowest that was found with the gas whole, which may lie at another site", "energy_eV": -2.45, "lengths_Å": {"Zr105–N126": 2.33, "Zr105–N94": 2.37, "N135–Ti86": 2.25}, "bonded_neighbours_Å": {"Ti86": "N93 2.11, N99 2.11, N94 2.14, N73 2.14, N95 2.15, N135 2.25", "N94": "Ti86 2.14, Ti81 2.14, Ti82 2.18, Ti80 2.19, Ti60 2.24, Zr105 2.37", "Zr105": "N117 2.21, N135 2.33, N126 2.33, N94 2.37, C109 2.63, C108 2.66, C110 2.67, C107 2.67, C106 2.67", "N126": "C127 1.46, C125 1.47, Ti81 2.25, Zr105 2.33", "N135": "C136 1.46, C134 1.47, Ti86 2.25, Zr105 2.33"}, "bader_charges_e": {"Ti86": 1.89, "N94": -1.91, "Zr105": 2.17, "N126": -1.23, "N135": -1.23, "sum over the atoms from the gas": -0.39}, "work_function_eV": 2.5, "dipole_e_Å": 0.03, "other_bonds_since_the_reactants": "Ti81–N126, Ti82–N117, Ti86–N135 and N94–Zr105 formed"}, {"state": "the path's start", "is": "a minimum", "energy_eV": -2.33, "lengths_Å": {"Zr105–N126": 2.47, "Zr105–Ti82": 3.31, "N126–Ti82": 2.19}, "other_bonds_since_the_reactants": "Ti79–N135, Ti91–N117 and N104–Zr105 formed"}, {"state": "the saddle", "is": "a saddle", "energy_eV": -1.64, "lengths_Å": {"Zr105–N126": 3.66, "Zr105–Ti82": 3.48, "N126–Ti82": 2.24}, "imaginary_wavenumber_per_cm": 173, "bonded_neighbours_Å": {"Ti82": "N95 2.07, N94 2.09, N69 2.19, N103 2.22, N104 2.23, N126 2.24", "Zr105": "N135 2.18, N104 2.25, N117 2.26, C106 2.51, C110 2.55, C107 2.57, C109 2.64, C108 2.64", "N126": "C127 1.44, C125 1.45, Ti82 2.24, Ti86 2.62"}, "bader_charges_e": {"Ti82": 1.89, "Zr105": 1.95, "N126": -1.19, "sum over the atoms from the gas": -0.59}, "moments_muB": {"cell": 0.46, "Ti82": -0.01, "Zr105": 0.26, "N126": 0.0}, "work_function_eV": 2.7, "dipole_e_Å": -0.1, "other_bonds_since_the_reactants": "Ti79–N135, Ti86–N126, Ti91–N117 and N104–Zr105 formed"}, {"state": "the path's end", "is": "a minimum", "energy_eV": -2.86, "lengths_Å": {"Zr105–N126": 5.15, "Zr105–Ti82": 3.36, "N126–Ti82": 3.87}, "bonded_neighbours_Å": {"Ti82": "N69 2.01, N94 2.06, N95 2.12, N103 2.14, N104 2.19", "Zr105": "N104 2.18, N117 2.21, N135 2.21, C110 2.52, C109 2.52, C106 2.54, C108 2.54, C107 2.56", "N126": "C127 1.44, C125 1.44, Ti86 1.99"}, "bader_charges_e": {"Ti82": 1.78, "Zr105": 1.98, "N126": -1.18, "sum over the atoms from the gas": -0.5}, "work_function_eV": 2.54, "dipole_e_Å": 0.0, "other_bonds_since_the_reactants": "Ti79–N135, Ti86–N126, Ti91–N117 and N104–Zr105 formed"}]}, "structures": {"about": "Positions in Å of the reacting groups and the atoms that hold them, with the vacuum along +z. The slab is periodic in its plane, so two bonded atoms may be printed a cell apart. The minima and saddles are r²SCAN+rVV10's.", "the path's start": "N69 9.94 4.15 10.26; Ti79 9.12 8.33 12.40; Ti82 9.96 4.10 12.40; Ti86 12.45 2.48 12.22; Ti91 7.43 5.80 12.43; N94 10.37 2.05 12.32; N95 12.04 4.55 12.33; N103 7.86 3.71 12.36; N104 9.53 6.21 12.61; Zr105 9.36 6.19 14.90; C106 9.68 5.09 17.25; C107 8.67 6.07 17.39; C108 9.28 7.34 17.25; C109 10.65 7.14 17.02; C110 10.90 5.76 17.02; H111 9.54 4.03 17.33; H112 7.63 5.88 17.61; H113 8.78 8.28 17.34; H114 11.41 7.90 16.91; H115 11.87 5.30 16.91; C116 6.15 6.74 15.10; N117 7.15 5.78 14.63; C118 6.68 4.50 15.16; H119 6.15 6.85 16.19; H120 6.29 7.71 14.65; H121 5.14 6.38 14.82; H122 5.68 4.27 14.75; H123 6.56 4.52 16.26; H124 7.35 3.69 14.91; C125 11.42 3.62 15.03; N126 10.06 3.84 14.57; C127 9.35 2.63 15.01; H128 11.46 3.37 16.10; H129 11.87 2.73 14.53; H130 12.07 4.47 14.83; H131 9.98 1.75 14.84; H132 9.10 2.64 16.08; H133 8.41 2.47 14.47; C134 7.98 9.42 15.02; N135 9.11 8.59 14.57; C136 10.28 9.32 15.03; H137 8.21 10.48 14.87; H138 7.74 9.29 16.09; H139 7.06 9.21 14.47; H140 10.35 10.31 14.52; H141 10.23 9.57 16.10; H142 11.21 8.78 14.83", "the saddle": "N69 9.95 4.15 10.31; Ti79 9.09 8.36 12.35; Ti82 10.08 4.07 12.49; Ti86 12.40 2.49 12.30; Ti91 7.46 5.74 12.44; N94 10.32 2.01 12.23; N95 12.07 4.59 12.27; N103 7.89 3.70 12.37; N104 9.54 6.23 12.58; Zr105 9.40 6.57 14.80; C106 10.11 5.27 16.82; C107 9.06 6.08 17.30; C108 9.50 7.42 17.30; C109 10.83 7.43 16.84; C110 11.22 6.11 16.54; H111 10.09 4.20 16.72; H112 8.09 5.74 17.62; H113 8.93 8.28 17.61; H114 11.47 8.30 16.75; H115 12.20 5.82 16.21; C116 6.18 6.28 15.23; N117 7.36 5.62 14.66; C118 7.36 4.26 15.20; H119 6.29 6.46 16.31; H120 5.99 7.24 14.75; H121 5.30 5.65 15.08; H122 6.50 3.68 14.82; H123 7.27 4.27 16.30; H124 8.27 3.73 14.93; C125 12.30 3.61 15.03; N126 11.03 3.33 14.37; C127 10.45 2.22 15.09; H128 12.19 3.72 16.12; H129 13.03 2.78 14.90; H130 12.75 4.52 14.64; H131 11.13 1.35 15.14; H132 10.21 2.46 16.14; H133 9.51 1.88 14.63; C134 7.77 9.31 15.03; N135 9.01 8.71 14.56; C136 10.07 9.62 14.97; H137 7.71 10.36 14.69; H138 7.71 9.34 16.13; H139 6.90 8.78 14.65; H140 9.94 10.57 14.43; H141 10.01 9.87 16.03; H142 11.06 9.22 14.75", "the path's end": "N69 9.94 4.15 10.27; Ti79 9.12 8.34 12.39; Ti82 9.97 4.09 12.28; Ti86 12.47 2.49 12.56; Ti91 7.40 5.76 12.38; N94 10.36 2.07 12.40; N95 12.03 4.56 12.34; N103 7.87 3.70 12.34; N104 9.52 6.22 12.49; Zr105 9.28 6.34 14.66; C106 9.95 4.53 16.32; C107 9.45 5.60 17.11; C108 10.33 6.69 16.95; C109 11.37 6.30 16.07; C110 11.13 4.96 15.67; H111 9.51 3.55 16.22; H112 8.56 5.58 17.72; H113 10.23 7.65 17.44; H114 12.21 6.91 15.76; H115 11.74 4.35 15.01; C116 6.12 6.39 15.19; N117 7.20 5.58 14.62; C118 6.98 4.22 15.11; H119 6.21 6.50 16.28; H120 6.09 7.38 14.75; H121 5.15 5.90 14.99; H122 6.01 3.84 14.74; H123 6.92 4.19 16.21; H124 7.76 3.54 14.77; C125 13.82 2.91 15.28; N126 12.67 2.47 14.54; C127 11.85 1.61 15.36; H128 13.54 3.28 16.27; H129 14.56 2.10 15.44; H130 14.35 3.71 14.75; H131 12.29 0.61 15.50; H132 11.70 2.04 16.36; H133 10.86 1.48 14.90; C134 7.98 9.23 15.18; N135 9.15 8.55 14.62; C136 10.30 9.31 15.09; H137 8.05 10.31 14.98; H138 7.91 9.10 16.27; H139 7.06 8.87 14.72; H140 10.28 10.32 14.66; H141 10.28 9.45 16.18; H142 11.24 8.84 14.81"}, "notes_on_the_results": {"doubts": ["The program warned of the electronic state or energy of the lowest product (density in vacuum).", "The program warned of the lowest product in rev-vdW-DF2 (density in vacuum).", "The program warned of the lowest product in RPBE (density in vacuum).", "In the saddle the molecule comes within 2.1 Å of its periodic image, so the values are those of a crowded layer.", "The program warned of the electronic state or energy of the path's start (density in vacuum).", "The single point of the saddle has a force of 0.14 eV/Å, where the run that made its structure had 0.02. That run had no spin, and the single point has moments.", "The program warned of the electronic state or energy of the saddle (density in vacuum).", "The program warned of the electronic state or energy of the path's end (density in vacuum).", "The program warned of the electronic state or energy of the adsorbed complex (density in vacuum)."]}, "run_times": ["search for the step's paths with the learned potential PET-MAD and D3(BJ) (142 atoms): 8,294 s on 16 vCPUs (AMD EPYC).", "first guesses at the step's saddles with the learned potential PET-MAD and D3(BJ) (142 atoms): 709 s on 16 vCPUs (AMD EPYC).", "searches for saddles and their ends with a learned potential, and not DFT, 3 runs (142 atoms): 46 to 550 s each on one shared H100.", "turning groups about their bonds, with no energies: 5 s on 4 vCPUs (AMD EPYC).", "relaxations with a learned potential, and not DFT, 2 runs (142 atoms): 43 to 53 s each on one shared H100.", "checks of the proposed structures with the learned potential PET-MAD and D3(BJ), 2 runs (142 atoms): 42 to 200 s each on 8 vCPUs (AMD EPYC).", "r²SCAN+rVV10 relaxation in our DFT code, with the learned potential PET-MAD choosing the steps, 9 runs (104 to 142 atoms): 171 to 1,209 s each on 16 vCPUs (AMD EPYC, Intel Xeon).", "r²SCAN+rVV10 single point in our DFT code, with a search for lower electronic states, 12 runs (104 to 142 atoms): 595 to 3,950 s each on 16 vCPUs (AMD EPYC, Intel Xeon).", "r²SCAN+rVV10 relaxation of a molecule in our DFT code, with the learned potential PET-MAD choosing the steps (38 atoms): 77 s on 16 vCPUs (AMD EPYC).", "r²SCAN+rVV10 single point of a molecule in our DFT code, with a search for lower electronic states (38 atoms): 36 s on 16 vCPUs (AMD EPYC).", "r²SCAN+rVV10 search for saddles and their ends in our DFT code, with the learned potential PET-MAD choosing the steps (142 atoms): 18,406 s on 16 vCPUs (Intel Xeon).", "search for the lowest product with the learned potential PET-MAD and D3(BJ) (142 atoms): 555 s on 16 vCPUs (Intel Xeon).", "rev-vdW-DF2 single point in our DFT code, with a search for lower electronic states, 2 runs (104 to 142 atoms): 333 to 604 s each on 16 vCPUs (AMD EPYC).", "RPBE single point in our DFT code, with a search for lower electronic states, 2 runs (104 to 142 atoms): 472 to 764 s each on 16 vCPUs (AMD EPYC, AMD EPYC 9755).", "rev-vdW-DF2 single point of a molecule in our DFT code, with a search for lower electronic states (38 atoms): 20 s on 16 vCPUs (AMD EPYC).", "RPBE single point of a molecule in our DFT code, with a search for lower electronic states (38 atoms): 19 s on 16 vCPUs (AMD EPYC).", "rev-vdW-DF2 single points on 3 structures in our DFT code, with a search for lower electronic states (142 atoms): 3,292 s on 32 vCPUs (Intel Xeon).", "RPBE single points on 3 structures in our DFT code, with a search for lower electronic states (142 atoms): 888 s on 32 vCPUs (AMD EPYC).", "r²SCAN+rVV10 force constants by finite differences in our DFT code, 5 runs (38 to 142 atoms): 297 to 5,206 s each on 16 vCPUs (AMD EPYC, Intel Xeon)."]}